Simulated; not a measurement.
{"material": "amorphous Ga₁₅Sb₁₃Te₇₂", "nominal_atomic_percent": {"Ga": 15.0, "Sb": 13.0, "Te": 72.0}, "how_its_cells_were_made": "A learned potential (a NEP) cooled 6 melts of about 100 atoms (starting temperature 1200 K) at 0.7 K/ps, under 0.3 GPa, and another, PET-MAD, annealed them. VASP, in r²SCAN+rVV10 without spin, then relaxed each glass's atoms and volume at 0 K. The melts were cooled under a load, which was chosen to bring six trial glasses near their measured densities. So fast a quench leaves more disorder than a real glass has, and the composition may really crystallise or unmix.", "cells": 6, "density": {"method": "The volume that VASP's r²SCAN+rVV10 gave after the learned potential's quench.", "known_error": "It was about 4% under the measured density in 32 chalcogenide glasses and films.", "g_per_cm3": 5.65}, "thermal_conductivity": {"method": "Calculated by the harmonic theory of Allen and Feldman, in r²SCAN+rVV10 without spin, by our plane-wave PAW DFT code. That relaxed each cell's atoms again at its volume, to 0.003 eV/Å, and found its force constants by perturbation theory, at 420 eV and Γ. They were interpolated to 4×4×4 wavevectors, with the long-ranged forces of the Born charges. Those forces are left out in cells 1, 2, 3, 5 and 6, and the levels there are smeared by 0.05 eV. A mode's diffusivity sums its couplings to the others by the heat flux, and we gave that sum's delta function a Gaussian's standard deviation of 0.28 to 0.29 meV, which is four spacings of the lower half of the modes. The modes have Bose–Einstein statistics, and the structure is frozen at every temperature. Anharmonicity, the long free paths of sound waves, any electrons' heat and a film's interfaces are left out.", "known_error": "It usually reads low, and it failed its check on changes. For about 35 chalcogenide glasses and films at room temperature, it gave a median of about 0.75 of the measured value, and 0.6 to 1.15 for eight in ten. Most bulk selenides read about 0.7, as did Ge₂Sb₂Te₅, the best-measured film, while one laboratory's films and two Te-rich glasses mostly read high. It followed the changes among bulk Ge–Ga–Se glasses, but among like tellurides it did worse than assuming none. Other temperatures are unchecked, and many such glasses soften or crystallise below 600 K.", "numerical_tests": "In tests on about ten chalcogenide cells, another k-point moved the value at 300 K by up to 4%, and the recommended 500 eV by about 1% at most. Leaving out the Born charges' forces lowered it by 2 to 6%. VASP's force constants, with our own sum, gave 7% more in one cell. Twice the atoms moved GeSe₂'s by −1 ± 3%.", "cautions": ["Some of these results are doubtful; see the notes after them."], "at_300_k_w_per_m_k": 0.141, "its_standard_error_over_the_cells": 0.004, "by_cell_at_300_k_w_per_m_k": {"1": 0.137, "2": 0.15, "3": 0.154, "4": 0.13, "5": 0.135, "6": 0.141}, "thermal_diffusivity_at_300_k_mm2_per_s": 0.121, "by_temperature_w_per_m_k": {"100 K": 0.133, "150 K": 0.138, "200 K": 0.14, "250 K": 0.141, "300 K": 0.141, "400 K": 0.142, "500 K": 0.142, "600 K": 0.142}, "notes_on_the_results": {"cautions": ["In cells 3 and 6, some interpolated modes away from Γ are imaginary, and are left out.", "Cell 5: Its response to a field was very uneven, or off by over 10% by the program's estimate, so it was run again without the field."]}}, "minimum_thermal_conductivity": {"method": "Cahill and Pohl's formula, for comparison, with the speeds of sound from Voigt's averages of VASP's r²SCAN+rVV10 elastic constants. For those a learned potential proposed how the ions follow a strain.", "known_error": "It reads high. For about 35 chalcogenides, the value at 300 K was a median 1.3 times the measured one, and 1.1 to 2.1 for eight in ten. Such cells' Young's moduli average about 14% under the measured ones, so the speeds are probably a little low.", "longitudinal_and_transverse_speeds_km_per_s": [2.27, 1.21], "at_300_k_w_per_m_k": 0.24, "at_high_temperature_w_per_m_k": 0.25}, "thermodynamics": {"method": "Our harmonic sums over the same r²SCAN+rVV10 modes of our DFT code, at constant volume.", "known_error": "They weren't checked against measurements. They leave out anharmonicity, expansion, the glass transition and the configurational entropy.", "heat_capacity_j_per_g_k": {"100 K": 0.173, "150 K": 0.192, "200 K": 0.2, "250 K": 0.204, "300 K": 0.206, "400 K": 0.208, "500 K": 0.209, "600 K": 0.21}, "vibrational_entropy_at_300_k_j_per_k_and_mole_of_atoms": 48.5, "zero_point_energy_mev_per_atom": 18.7}, "vibrations": {"method": "Our sums over the same harmonic r²SCAN+rVV10 modes and Allen–Feldman diffusivities of our DFT code, with the cells pooled. A participation ratio is 1 where all atoms share a mode's energy equally.", "known_error": "They weren't checked against measurements. In four cells of various glasses, VASP's wavenumbers agreed within about 5 cm⁻¹ (root mean square). So small a cell describes the lowest band poorly, and overstates a localised mode's participation ratio.", "columns": ["per cent of the modes", "their mean diffusivity in mm²/s", "per cent of the conductivity at 300 K", "their mean participation ratio at Γ", "per cent of the infrared intensity at Γ, by the Born charges of cell 4"], "by_wavenumber_per_cm": {"0 to 20": [3.3, 0.486, 13.4, 0.37, 0.8], "20 to 40": [11.8, 0.276, 27.4, 0.48, 4.6], "40 to 60": [16.0, 0.189, 25.4, 0.48, 7.7], "60 to 80": [15.6, 0.134, 17.6, 0.46, 10.9], "80 to 100": [9.9, 0.086, 7.1, 0.32, 11.3], "100 to 120": [7.2, 0.043, 2.6, 0.17, 11.1], "120 to 140": [9.3, 0.042, 3.2, 0.22, 13.6], "140 to 160": [7.5, 0.029, 1.7, 0.15, 7.2], "160 to 180": [7.1, 0.016, 0.9, 0.1, 10.1], "180 to 200": [4.9, 0.009, 0.4, 0.06, 9.6], "200 to 220": [4.5, 0.008, 0.3, 0.06, 5.9], "220 to 240": [2.7, 0.005, 0.1, 0.04, 7.0], "240 to 260": [0.2, 0.0, 0.0, 0.02, 0.0]}}, "run_times": ["r²SCAN+rVV10 relaxation, perturbation theory and Allen–Feldman sums in our DFT code, 5 runs (100 atoms): 4,358 to 5,262 s each on 16 vCPUs (AMD EPYC).", "r²SCAN+rVV10 relaxation, perturbation theory with a field and Allen–Feldman sums in our DFT code, 2 runs (100 atoms): 5,529 to 5,710 s each on 16 vCPUs (AMD EPYC)."]}